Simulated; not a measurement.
{"formula": "Hf2Co3Zn2", "space_group": "C2/m", "property": "relaxed structure and formation energy", "method": {"name": "r²SCAN", "program": "dft", "known_error": "On magnetic metals in our tests, it missed measured formation enthalpies by 0.08 eV per atom and volumes by 2% on average. Its competing phases and elements may have used any of our builds. Put on one zero, their energies agreed within 0.13 meV per atom in nine of ten, but about one magnetic run in fifty ended in another state."}, "notes": ["A learned potential took the relaxation's first steps, and DFT finished it. No distortion of lower symmetry was looked for, except any that an order of spins or orbitals brings, so the crystal may be unstable against one.", "The values with spin–orbit coupling rest on a further run, with no atom moved and the spins started along c. All the others leave it out.", "The hull is built from a list of measured and predicted phases of these elements, in the same method. Most of those were relaxed by a learned potential and then loosely by DFT, which in a few left the potential's cell as it was.", "In our tests the cohesive energies of 22 transition metals missed by 0.4 eV per atom on average, and a compound carries its elements' errors in proportion.", "The states at the Fermi level are averaged over about 0.1 eV.", "A label such as Co1 counts that element's sites, in the structure's order.", "The formation energy is relative to hcp Hf, ferromagnetic fcc Co (lower in r²SCAN than its usual form) and hcp Zn.", "Our list of phases has no other structure of this formula, so none was compared.", "r²SCAN puts the magnetic metals Cr, Fe and Co too low in energy beside many of their compounds, so one that has been made can seem unstable, most of all where that element is among its competing phases. In our tests, the formation energies of CoSb, Co₂P, Zr₂Co, HfCo₂, FeGe, FeSi and Cr₃Si lay about 0.1 to 0.2 eV per atom above measured ones, but those of Pt's alloys with Cr or Fe (CrPt₃, FePt, FePt₃ and Fe₃Pt) lay about as far below.", "r²SCAN can give a metal moments that are too large, or that the real one lacks, and can choose the wrong order."], "values": {"formation_energy_eV_per_atom": -0.244, "energy_above_hull_meV_per_atom": 28, "cohesive_energy_eV_per_atom": 4.51, "band_gap_eV": 0.0, "states_at_fermi_level_per_eV_per_atom": 0.24, "unenhanced_sommerfeld_coefficient_mJ_per_K2_per_mol_of_atoms": 0.56, "density_g_per_cm3": 10.93, "volume_Å3_per_atom": 14.43, "magnetic_order": "ferromagnetic", "kind_of_order_is_decided_in_this_method": true, "net_moment_μB_per_formula_unit": 3.11, "formation_energy_with_spin_orbit_eV_per_atom": -0.248, "band_gap_with_spin_orbit_eV": 0.0, "states_at_fermi_level_with_spin_orbit_per_eV_per_atom": 0.24, "dimensions_of_bonding": 3, "is_polar": false, "nearest_neighbours_Å": {"Co–Co": 2.47, "Co–Zn": 2.48, "Hf–Co": 2.67}, "neighbours": {"Hf": "7 Co (3 at 2.67, 3 at 2.68 and 1 at 2.82 Å), 4 Zn (1 at 2.77, 1 at 2.91 and 2 at 2.95 Å) and 3 Hf (1 at 3.14 and 2 at 3.16 Å)", "Co1": "2 Zn at 2.48 Å and 6 Hf at 2.68 Å", "Co2": "1 Co at 2.47 Å, 4 Zn (2 at 2.58, 1 at 2.59 and 1 at 2.89 Å) and 4 Hf (3 at 2.67 and 1 at 2.82 Å)", "Zn": "5 Co at 2.48 to 2.89 Å, 3 Zn (2 at 2.69 and 1 at 3.02 Å) and 4 Hf (1 at 2.77, 1 at 2.91 and 2 at 2.95 Å)"}, "lowest_mixture_of_other_formulas": [{"formula": "HfCoZn", "space_group": "Cmcm", "share_of_atoms": 0.735, "formation_energy_eV_per_atom": -0.308, "structure_is_from": "Alexandria"}, {"formula": "Hf6Co23", "space_group": "Fm-3m", "share_of_atoms": 0.197, "formation_energy_eV_per_atom": -0.211, "structure_is_from": "the Materials Project"}, {"formula": "Co2Zn3", "space_group": "P4_132", "share_of_atoms": 0.068, "formation_energy_eV_per_atom": -0.069, "structure_is_from": "our own calculations"}], "energy_above_that_mixture_meV_per_atom": 28}, "structure": {"cell": {"a": 7.494, "b": 4.353, "c": 6.798, "beta": 114.37}, "sites": [["Hf", "4i", 0.2759, 0, 0.8455], ["Co", "2a", 0, 0, 0], ["Co", "4i", 0.4446, 0, 0.3015], ["Zn", "4i", 0.1467, 0, 0.401]], "relaxed_in": "r²SCAN", "before_relaxation": {"source": "a calculated one from the Alexandria database", "space_group": "C2/m", "cell": {"a": 7.531, "b": 4.374, "c": 7.224, "beta": 120.5}, "sites": [["Hf", "4i", 0.2534, 0, 0.8371], ["Co", "2a", 0, 0, 0], ["Co", "4i", 0.4596, 0, 0.2586], ["Zn", "4i", 0.1968, 0, 0.3961]]}}, "notes_on_the_results": {"notes": ["Its electrons could fill whole bands, but these overlap the next by at least 1.68 eV."]}, "run_times": {"relaxation_and_ground_state": ["The learned potential PET-OMat, first guess at the structure, which DFT may not use (7 atoms): 9 s on 4 vCPUs (AMD EPYC).", "r²SCAN single point, 6 runs: from 11 s (7 atoms, 84 k-points, spin-polarised) to 34 s (7 atoms, 405 k-points, spin-polarised, light settings) on 4 vCPUs (AMD EPYC), summing to 1.9 min.", "r²SCAN single point, 26 runs (spin-polarised): from 6 s (7 atoms, 576 k-points, light settings) to 50 s (28 atoms, 180 k-points, light settings) on 16 vCPUs, summing to 6.5 min.", "r²SCAN relaxation, 7 runs (spin-polarised): from 21 s (7 atoms, 360 k-points, 5 steps) to 63 s (14 atoms, 200 k-points, 10 steps) on 16 vCPUs (AMD EPYC), summing to 4.0 min.", "r²SCAN single point with band energies, 3 runs (7 atoms, 900 k-points, spin-polarised): from 17 s (bands at 88 k-points) to 26 s (bands at 578 k-points) on 16 vCPUs (AMD EPYC), summing to 63 s.", "r²SCAN single point with density of states (7 atoms, 196 k-points, 1,568-point k-mesh for the density of states, spin-polarised): 14 s on 16 vCPUs (AMD EPYC).", "r²SCAN+SOC single point with density of states (7 atoms, 196 k-points, 1,568-point k-mesh for the density of states): 48 s on 16 vCPUs (AMD EPYC).", "Together these used 3.5 vCPU-hours."]}}